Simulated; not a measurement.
{"material": "amorphous SiO₂/largely crystalline HfO₂ with an oxide layer of 75% In and 25% Ho", "family": "dipole layers between amorphous silica and largely crystalline hafnia", "design": {"dopant": "Ho", "codopant": "In", "share": 75}, "added_cations_1e14_per_cm2": {"Ho": 1.81, "In": 5.44}, "method": "Learned potentials made this structure. NEP89 quenched the two films, and PET-MAD relaxed them, and then, with every mass set to 25 u, melted the middle of the stack at 5000 K, held it at 3200 K for 4.5 ps, cooled it to 1400 K in 9 ps and then to 100 K, and relaxed it. r²SCAN in our DFT code at 500 eV (PAW, Γ point, dipole correction) then relaxed it for up to 12 steps, towards 0.12 eV/Å. Atoms tagged 0 stayed where the potentials put them, and those tagged 2 moved as one body. The undoped stacks' and crystalline oxides' values were calculated beforehand in our DFT code, with the same PAW files. A threshold shift is the vacuum step of a blank, which is the same stack with a layer of HfO₂, less this stack's. The learned potential is poor for open 4f shells, so it melted Y in place of Ho, and only the DFT relaxation tells the two apart. There Ho is trivalent, with its 4f electrons held in the core, so their levels are left out of the gap.", "check_against_measurements": "This method missed its check: for six elements, differences between mean shifts were 0.32 V off, where 0.25 was allowed and predicting no change gives 0.44. That supports a large change's direction, and not its size. The other quantities are unchecked. No measured shift was compared for Ho. No measured shift was compared for In.", "limits": "There is no silicon channel, gate metal or fixed charge, and the layer was put at the interface by hand. The potentials have no explicit long-range electrostatics. PET-MAD's energies favour large dipoles more than r²SCAN's do, so it probably exaggerates differences between layers. The slab's free faces can set its gap. The melt's height is fixed by an assumed volume for each oxide, which the added thickness mostly repeats.", "note": "This is one small glass. Its step scatters from glass to glass by 0.6 to 1.2 V, depending on the layer, so only the mean of many is a prediction. A state's shares are as our DFT code divides it among the atoms, and another division would give other shares.", "caution": "Some of these results are doubtful; see the notes after them.", "zero_of_the_shifts": "The blank only adds HfO₂ to HfO₂, which should shift nothing, yet its vacuum step lies 0.26 ± 0.05 V from that of the stack with no layer, for an unknown cause. So the zero of these shifts is unsure by about that much, and those from the blank were mostly more negative than the measured ones. This layer's mean shift is negative from the blank and positive from the stack with no layer, so the calculation doesn't show which way it moves a threshold.", "threshold_shift_of_all_cells_V": {"mean": -0.193, "standard_error": 0.067, "cells": 126, "mean_from_the_stack_with_no_layer": 0.059}, "r2SCAN": {"vacuum_step_hafnia_less_silica_eV": -1.82, "slab_gap_eV": 3.224, "highest_filled_state_shares": {"Si": 0.04, "O": 0.96, "Hf": 0.0, "In": 0.0, "Ho": 0.01}, "lowest_empty_state_shares": {"Si": 0.03, "O": 0.53, "Hf": 0.16, "In": 0.27, "Ho": 0.01}, "threshold_shift_V": 0.204, "largest_force_left_eV_per_angstrom": 0.057, "dopants": {"Ho": {"effective_coordination_number": 4.81, "oxygen_bond_angstrom": 2.251, "share_of_its_oxygens_on_Si": 0.58, "share_of_its_oxygens_on_Hf": 0.5}, "In": {"effective_coordination_number": 4.89, "oxygen_bond_angstrom": 2.133, "share_of_its_oxygens_on_Si": 0.36, "share_of_its_oxygens_on_Hf": 0.64}}, "Si_O_Si_bridges": 43, "oxygens_on_one_Si": 10, "O_O_bonds": 0}, "structure_from_the_learned_potentials": {"cell_angstrom": [10.5, 10.5, 29.0], "elements": "Si O Si O O O O O O Si O O O O Si Si O Si O Si O O O O Si O Si Si O O Si O O Si Si Si O O O Si O Si O O O Si Si Si Si O O O O O O O O O O O Si Si O O Si O O Si O O O O Hf O O O O O O O O O O O Hf Hf Hf O Hf O O O O O Hf Hf O O Hf O Hf O O O Hf O O O O Hf Hf O O Hf O O O O Hf Hf O O Hf Hf O O Hf O O Hf O O O Hf Hf O O O Hf O Hf O Hf O O In Ho O In O O O O In O In O In O In Ho O O O", "tags": "11101010110010101110000110000110000010011010110111100110111000100001110011112122211211121222111221212222121122212221211121121112211112211221222211111111111111111111", "positions_angstrom": [[5.661, 9.406, 13.434], [9.92, 3.146, 11.89], [0.884, 7.09, 13.627], [9.895, 1.526, 6.157], [2.792, 0.669, 14.956], [2.95, 8.216, 5.435], [5.295, 0.218, 14.368], [3.954, 6.67, 8.86], [6.928, 2.023, 11.236], [10.11, 1.575, 11.718], [7.539, 0.433, 5.388], [5.524, 9.154, 5.36], [2.604, 8.343, 10.699], [8.316, 4.594, 7.8], [7.482, 0.515, 11.423], [4.426, 3.384, 8.683], [2.188, 3.694, 12.872], [7.009, 5.138, 8.728], [2.103, 2.353, 10.476], [0.412, 2.685, 6.7], [1.203, 8.597, 7.346], [1.874, 0.763, 8.324], [1.94, 2.366, 6.284], [6.494, 6.739, 8.478], [4.084, 7.989, 11.344], [10.326, 4.081, 6.135], [7.068, 9.426, 5.83], [8.041, 10.284, 8.43], [0.317, 2.795, 8.329], [4.117, 6.489, 11.913], [2.333, 2.255, 12.085], [9.375, 7.399, 7.38], [2.1, 6.208, 6.929], [9.219, 7.242, 5.763], [4.06, 9.236, 6.089], [2.875, 1.327, 7.134], [3.691, 1.593, 12.642], [3.12, 4.274, 8.354], [8.546, 5.795, 5.438], [6.165, 3.489, 11.097], [4.66, 2.612, 14.976], [1.636, 7.568, 6.156], [4.319, 9.006, 12.602], [5.764, 4.244, 8.329], [7.132, 4.605, 10.292], [4.06, 1.287, 14.228], [8.265, 1.59, 6.265], [5.121, 7.745, 8.676], [1.303, 7.404, 10.503], [4.772, 3.115, 10.252], [7.665, 10.272, 9.981], [0.289, 7.352, 5.23], [3.415, 0.221, 6.09], [0.818, 7.036, 12.012], [6.27, 8.197, 14.288], [9.588, 9.929, 8.094], [5.699, 4.055, 12.517], [5.191, 8.39, 10.171], [8.921, 0.63, 12.229], [7.849, 1.303, 7.844], [10.303, 8.498, 8.144], [2.657, 5.803, 8.404], [1.588, 6.071, 9.602], [7.112, 9.356, 7.462], [8.732, 4.411, 6.256], [4.313, 8.902, 7.641], [8.168, 8.371, 5.229], [1.066, 1.759, 9.327], [10.404, 1.073, 10.205], [0.096, 8.152, 9.707], [4.19, 2.051, 7.78], [7.878, 3.098, 5.764], [2.506, 2.057, 19.611], [4.199, 5.613, 16.055], [0.724, 6.096, 20.029], [9.426, 0.803, 18.334], [0.704, 4.342, 23.77], [2.433, 3.414, 17.922], [4.206, 4.342, 23.77], [0.705, 9.591, 23.771], [9.457, 1.933, 21.761], [4.244, 0.866, 20.146], [1.824, 8.338, 17.746], [7.706, 9.59, 23.77], [5.92, 2.109, 19.611], [2.648, 6.93, 16.343], [6.156, 7.492, 19.647], [4.207, 9.591, 23.771], [2.218, 7.58, 19.638], [5.956, 9.908, 21.951], [5.954, 1.935, 21.761], [9.457, 9.908, 21.95], [4.158, 8.236, 19.672], [2.478, 0.46, 18.248], [9.426, 1.897, 16.433], [2.455, 8.44, 23.342], [4.202, 7.151, 23.708], [9.464, 8.532, 17.813], [9.457, 3.191, 23.343], [0.923, 5.858, 16.61], [4.206, 5.776, 22.24], [7.708, 4.341, 23.771], [7.708, 7.149, 23.711], [4.207, 1.901, 23.718], [9.386, 7.368, 19.615], [2.456, 4.66, 21.952], [0.548, 8.68, 19.925], [10.271, 5.95, 14.106], [9.457, 4.655, 21.948], [5.956, 3.19, 23.344], [9.457, 8.44, 23.342], [7.577, 0.881, 20.119], [0.706, 7.149, 23.715], [4.208, 0.529, 22.245], [2.45, 7.186, 21.757], [5.717, 5.852, 18.493], [0.707, 1.9, 23.717], [0.204, 0.184, 16.361], [7.528, 4.744, 17.932], [0.624, 10.021, 18.285], [2.458, 1.938, 21.763], [5.817, 3.376, 17.742], [9.542, 2.273, 19.714], [2.456, 3.192, 23.346], [0.739, 0.836, 20.064], [7.802, 8.63, 19.873], [0.837, 4.725, 18.394], [5.957, 4.658, 21.953], [5.957, 7.184, 21.759], [4.168, 4.495, 17.98], [9.395, 5.775, 18.194], [0.809, 3.379, 20.003], [7.78, 3.349, 19.455], [7.707, 0.526, 22.244], [0.706, 5.778, 22.241], [7.946, 3.408, 16.375], [7.704, 6.102, 20.098], [7.706, 1.899, 23.713], [0.708, 0.528, 22.244], [2.332, 6.661, 14.276], [7.708, 5.775, 22.242], [9.459, 7.183, 21.759], [5.956, 8.441, 23.341], [2.457, 9.912, 21.954], [4.004, 8.439, 16.398], [7.678, 10.098, 18.23], [4.06, 5.024, 13.421], [2.799, 6.002, 18.429], [0.146, 3.991, 13.594], [0.418, 8.468, 14.385], [7.825, 0.649, 16.239], [1.059, 1.186, 12.541], [10.09, 3.204, 17.842], [6.266, 2.0, 16.126], [10.398, 2.336, 14.76], [5.832, 7.431, 16.133], [6.188, 8.629, 17.883], [4.228, 9.8, 18.055], [6.682, 9.992, 12.334], [0.941, 0.104, 14.489], [9.556, 6.98, 16.209], [5.736, 0.816, 17.972], [4.229, 3.436, 19.773], [7.51, 6.269, 16.433]]}, "structure_after_r2SCAN": {"cell_angstrom": [10.5, 10.5, 29.0], "elements": "Si O Si O O O O O O Si O O O O Si Si O Si O Si O O O O Si O Si Si O O Si O O Si Si Si O O O Si O Si O O O Si Si Si Si O O O O O O O O O O O Si Si O O Si O O Si O O O O Hf O O O O O O O O O O O Hf Hf Hf O Hf O O O O O Hf Hf O O Hf O Hf O O O Hf O O O O Hf Hf O O Hf O O O O Hf Hf O O Hf Hf O O Hf O O Hf O O O Hf Hf O O O Hf O Hf O Hf O O In Ho O In O O O O In O In O In O In Ho O O O", "tags": "11101010110010101110000110000110000010011010110111100110111000100001110011112122211211121222111221212222121122212221211121121112211112211221222211111111111111111111", "positions_angstrom": [[5.574, 9.543, 13.393], [9.841, 3.171, 11.658], [0.669, 7.051, 13.481], [9.895, 1.526, 6.157], [2.6, 0.65, 14.843], [2.95, 8.216, 5.435], [5.128, 0.347, 14.321], [3.954, 6.67, 8.86], [6.946, 2.108, 11.134], [10.023, 1.594, 11.605], [7.539, 0.433, 5.388], [5.524, 9.154, 5.36], [2.556, 8.28, 10.758], [8.316, 4.594, 7.8], [7.422, 0.59, 11.358], [4.426, 3.384, 8.683], [2.064, 3.714, 12.79], [7.0, 5.159, 8.718], [2.044, 2.386, 10.408], [0.412, 2.685, 6.7], [1.203, 8.597, 7.346], [1.874, 0.763, 8.324], [1.94, 2.366, 6.284], [6.482, 6.758, 8.467], [4.056, 7.965, 11.376], [10.326, 4.081, 6.135], [7.068, 9.426, 5.83], [8.041, 10.284, 8.43], [0.317, 2.795, 8.329], [4.13, 6.484, 11.977], [2.216, 2.287, 12.004], [9.375, 7.399, 7.38], [2.1, 6.208, 6.929], [9.219, 7.242, 5.763], [4.06, 9.236, 6.089], [2.875, 1.327, 7.134], [3.556, 1.582, 12.528], [3.12, 4.274, 8.354], [8.546, 5.795, 5.438], [6.141, 3.551, 11.086], [4.338, 2.727, 14.82], [1.636, 7.568, 6.156], [4.248, 9.028, 12.61], [5.764, 4.244, 8.329], [7.1, 4.68, 10.299], [3.833, 1.336, 14.126], [8.265, 1.59, 6.265], [5.108, 7.754, 8.687], [1.257, 7.371, 10.464], [4.742, 3.159, 10.261], [7.627, 10.271, 9.968], [0.289, 7.352, 5.23], [3.415, 0.221, 6.09], [0.631, 6.946, 11.887], [6.312, 8.42, 14.249], [9.588, 9.929, 8.094], [5.671, 4.048, 12.528], [5.146, 8.383, 10.193], [8.853, 0.663, 12.181], [7.849, 1.303, 7.844], [10.303, 8.498, 8.144], [2.657, 5.803, 8.404], [1.566, 6.049, 9.574], [7.112, 9.356, 7.462], [8.732, 4.411, 6.256], [4.313, 8.902, 7.641], [8.168, 8.371, 5.229], [1.03, 1.737, 9.295], [10.365, 1.011, 10.136], [0.08, 8.165, 9.694], [4.19, 2.051, 7.78], [7.878, 3.098, 5.764], [2.221, 2.152, 19.307], [3.985, 5.662, 15.775], [0.445, 6.196, 19.722], [9.144, 0.876, 18.044], [0.415, 4.45, 23.459], [2.148, 3.498, 17.63], [3.916, 4.451, 23.459], [0.416, 9.7, 23.459], [9.168, 2.041, 21.45], [3.959, 0.963, 19.84], [1.571, 8.434, 17.45], [7.416, 9.698, 23.458], [5.643, 2.173, 19.31], [2.382, 6.992, 16.09], [5.87, 7.586, 19.342], [3.918, 9.699, 23.459], [1.944, 7.67, 19.336], [5.667, 10.016, 21.639], [5.665, 2.043, 21.45], [9.168, 10.016, 21.638], [3.879, 8.332, 19.347], [2.198, 0.543, 17.958], [9.176, 1.979, 16.133], [2.166, 8.549, 23.03], [3.913, 7.259, 23.397], [9.196, 8.599, 17.505], [9.167, 3.299, 23.032], [0.642, 5.969, 16.371], [3.917, 5.884, 21.929], [7.419, 4.45, 23.46], [7.419, 7.257, 23.4], [3.918, 2.009, 23.406], [9.106, 7.46, 19.31], [2.166, 4.768, 21.641], [0.273, 8.77, 19.628], [9.988, 5.987, 13.938], [9.168, 4.763, 21.637], [5.667, 3.299, 23.033], [9.168, 8.548, 23.03], [7.288, 0.964, 19.805], [0.417, 7.257, 23.403], [3.918, 0.637, 21.934], [2.161, 7.295, 21.446], [5.433, 5.919, 18.221], [0.418, 2.008, 23.405], [-0.062, 0.253, 16.082], [7.254, 4.81, 17.65], [0.346, 10.109, 18.005], [2.168, 2.046, 21.451], [5.549, 3.438, 17.468], [9.254, 2.358, 19.41], [2.167, 3.301, 23.034], [0.456, 0.932, 19.761], [7.518, 8.723, 19.548], [0.549, 4.805, 18.113], [5.668, 4.766, 21.641], [5.668, 7.292, 21.447], [3.9, 4.551, 17.698], [9.112, 5.85, 17.905], [0.519, 3.475, 19.723], [7.501, 3.436, 19.186], [7.418, 0.634, 21.932], [0.416, 5.886, 21.93], [7.671, 3.46, 16.101], [7.422, 6.203, 19.794], [7.417, 2.007, 23.401], [0.418, 0.636, 21.933], [2.104, 6.562, 14.081], [7.419, 5.883, 21.93], [9.17, 7.292, 21.448], [5.667, 8.549, 23.029], [2.168, 10.02, 21.642], [3.742, 8.49, 16.052], [7.405, 10.153, 17.872], [3.948, 4.933, 13.408], [2.549, 6.082, 18.142], [-0.032, 4.076, 13.363], [0.285, 8.445, 14.249], [7.591, 0.71, 15.93], [0.951, 1.222, 12.448], [9.808, 3.289, 17.554], [6.031, 2.065, 15.855], [10.187, 2.441, 14.521], [5.562, 7.434, 15.869], [5.905, 8.681, 17.57], [3.933, 9.875, 17.672], [6.522, 10.178, 12.275], [0.775, 0.056, 14.286], [9.255, 7.034, 15.938], [5.455, 0.876, 17.66], [3.944, 3.524, 19.482], [7.236, 6.279, 16.158]]}, "notes_on_the_results": {"known_limit": "Where our DFT code holds a lanthanide's 4f shell in the core, it uses pslibrary's PAW files with an added f projector. That projector was set by agreement with VASP, so a repeat in VASP isn't wholly independent. "}, "run_times": ["melt and quench of 2 cells with the learned potential PET-MAD, 64 runs (164 atoms): 1,989 to 6,169 s each on 4 vCPUs (AMD EPYC, Intel Xeon).", "r²SCAN relaxation in our DFT code, 128 runs (164 atoms): 141 to 1,187 s each on 16 vCPUs (AMD EPYC, Intel Xeon).", "HSE06 single point in our DFT code, 4 runs (164 atoms): 423 to 1,317 s each on 16 vCPUs (AMD EPYC, Intel Xeon)."]}